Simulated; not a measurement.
{"material": "PbI₂ on BiOI", "family": "stacked monolayers of unlike semiconductors", "design": {"first": "BiOI", "second": "PbI2"}, "what": "The band offsets of one monolayer on another. The barrier for an electron is the second sheet's conduction edge less the first's, and for a hole the first's valence edge less the second's. Where a sheet's two faces are of different elements, the one named last faces the other sheet. A polar sheet's free structure may be given either way up. No sheet's stability was tested. Structures are Cartesian, in Å.", "method": "The programs are VASP 6.6.1 (our patched build r9) and our DFT code, both without spin polarisation. Each free sheet is relaxed in r²SCAN+rVV10 in VASP, within its structure type, after a rough relaxation in PBEsol. Its band edges against the vacuum are from HSE06 in VASP, plus a shift by spin–orbit coupling. Its r²SCAN edges, which are given for comparison, are also VASP's, without the coupling. For BiOI, the spin–orbit shift is the difference between HSE06's bands with and without the coupling, in our DFT code. That sheet's bands are then interpolated onto a finer k-mesh, with the help of r²SCAN's bands with the coupling, also from our DFT code. For PbI₂, the spin–orbit shift is the difference between HSE06's bands with and without the coupling, in our DFT code. That sheet's bands are then interpolated onto a finer k-mesh, with the help of r²SCAN's bands with the coupling, also from our DFT code. A slightly strained common cell gives the spacing, the binding and the dipole that joining makes, which is added to the offsets. The stack is relaxed in r²SCAN+rVV10 in VASP, with no dipole correction, and then in our DFT code, with a dipole correction, to forces of 0.03 eV/Å. Its binding and dipole are from single points in r²SCAN+rVV10 in our DFT code, with a dipole correction and without spin–orbit coupling. The common cell stands for a twisted or incommensurate stack, on which the spacing and binding depend. The sheets' mixing of states and screening of each other are left out, as are excitons, and an alloy is one ordered cell. The check against measurements used only VASP, with spin–orbit shifts from r²SCAN, so the steps in our DFT code are untested against measurement.", "check_against_measurements": {"summary": "No barrier for electrons was scored against a measurement in this family. Five between dichalcogenides of Mo, W or Pt were missed by 0.07 eV on average (Baranowski 2017, Li 2021, Catanzaro 2023, Zhao 2024, Zhang 2025). The one that was found for another sheet, from MoS₂ into BN, is converted from two measurements for holes that disagree (Xing 2020, Huberich 2026), and the calculation is 1.3 eV under their mean. The barrier for holes failed its check, mostly through doubtful measurements that it missed by up to 2.8 eV, as from WSe₂ into SnS₂ (Zribi 2019). It was 0.4 to 0.5 eV too small into BN from three dichalcogenides (Ulstrup 2019, Sushko 2020, Magorrian 2022), and 0.4 too large from MoSe₂ into PbI₂ (Xiao 2020). From WS₂ into GaS it is 0.97 eV, against 0.58 for stoichiometric GaS and 0.92 for a sulphur-poor film (Lu 2021). The least change below is a guess from those misses. No binding energy was checked.", "properties": {"barrier for electrons": {"bar": "unchecked", "least_change_taken_as_resolved": "0.6 eV"}}, "failed": {"barrier for holes": "an error in a change of 1.12 eV, against a bar of 0.35 and 1.07 for predicting no change, mostly through three doubtful measurements among nine"}}, "caution": "Some of these results are doubtful; see the notes after them.", "first": {"name": "BiOI", "formula": "BiOI", "structure_type": "square, like PbFCl", "edges_against_the_facing_vacuum_eV": {"r2SCAN": {"valence": -6.579, "conduction": -4.633}, "HSE06": {"valence": -6.897, "conduction": -4.55}, "HSE06_with_spin_orbit_shift": {"valence": -6.766, "conduction": -4.828}}, "edges_in_this_cell's_zone": ["0.72 Å⁻¹ from Γ", "Γ"], "gap_eV": 1.938, "least_direct_gap_eV": 2.121, "vacuum_rise_from_far_to_facing_side_eV": 0.0, "before_relaxing": {"symbols": ["I", "Bi", "O", "O", "Bi", "I"], "cell": [[3.876, 0.0, 0.0], [0.0, 3.876, 0.0], [0.0, 0.0, 19.9368]], "positions": [[0.0, 1.938, 7.0], [1.938, 0.0, 8.76], [0.0, 0.0, 9.9684], [1.938, 1.938, 9.9684], [0.0, 1.938, 11.1768], [1.938, 0.0, 12.9368]]}, "relaxed": {"symbols": ["I", "Bi", "O", "O", "Bi", "I"], "cell": [[3.985618, 0.0, 0.0], [0.0, 3.985618, 0.0], [0.0, 0.0, 20.15676]], "positions": [[0.0, 1.992809, 7.0], [1.992809, 0.0, 8.855105], [0.0, 0.0, 10.07838], [1.992809, 1.992809, 10.07838], [0.0, 1.992809, 11.301655], [1.992809, 0.0, 13.15676]]}}, "second": {"name": "PbI2", "formula": "PbI2", "structure_type": "octahedra, like CdI₂", "edges_against_the_facing_vacuum_eV": {"r2SCAN": {"valence": -6.648, "conduction": -3.652}, "HSE06": {"valence": -6.923, "conduction": -3.611}, "HSE06_with_spin_orbit_shift": {"valence": -6.747, "conduction": -4.297}}, "edges_in_this_cell's_zone": ["0.29 Å⁻¹ from Γ", "Γ"], "gap_eV": 2.45, "least_direct_gap_eV": 2.702, "vacuum_rise_from_far_to_facing_side_eV": 0.0, "before_relaxing": {"symbols": ["I", "Pb", "I"], "cell": [[4.4902, 0.0, 0.0], [-2.2451, 3.888627, 0.0], [0.0, 0.0, 17.543427]], "positions": [[0.0, 2.592418, 7.0], [0.0, 0.0, 8.771713], [2.2451, 1.296209, 10.543427]]}, "relaxed": {"symbols": ["I", "Pb", "I"], "cell": [[4.564774, 0.0, 0.0], [-2.282387, 3.95321, 0.0], [0.0, 0.0, 17.767776]], "positions": [[-0.0, 2.635473, 7.0], [-0.0, 0.0, 8.883888], [2.282387, 1.317737, 10.767776]]}}, "alignment": "type II, with electrons in BiOI and holes in PbI₂, 1.92 eV apart", "barriers_from_first_into_second_eV": {"electron": 0.525, "hole": -0.014}, "stack": {"principal_strains": [[0.0252, -0.0041], [0.0041, -0.0235]], "spacing_A": 3.692, "rigid_binding_meV_per_A2": 9.93, "rise_of_second_sheet_by_the_dipole_eV": -0.006, "before_relaxing": {"symbols": ["I", "Bi", "O", "O", "Bi", "I", "I", "Bi", "O", "O", "Bi", "I", "I", "Bi", "O", "O", "Bi", "I", "I", "Bi", "O", "O", "Bi", "I", "I", "Bi", "O", "O", "Bi", "I", "I", "Bi", "O", "O", "Bi", "I", "I", "Bi", "O", "O", "Bi", "I", "I", "Bi", "O", "O", "Bi", "I", "I", "Bi", "O", "O", "Bi", "I", "I", "Bi", "O", "O", "Bi", "I", "I", "Bi", "O", "O", "Bi", "I", "I", "Bi", "O", "O", "Bi", "I", "I", "Pb", "I", "I", "Pb", "I", "I", "Pb", "I", "I", "Pb", "I", "I", "Pb", "I", "I", "Pb", "I", "I", "Pb", "I", "I", "Pb", "I", "I", "Pb", "I", "I", "Pb", "I", "I", "Pb", "I"], "cell": [[12.017206, 0.0, 0.0], [0.433486, 16.196754, 0.0], [0.0, 0.0, 27.596536]], "positions": [[2.327982, 12.147565, 7.0], [0.270929, 10.122971, 8.855105], [0.325114, 12.147565, 10.07838], [2.273796, 10.122971, 10.07838], [2.327982, 12.147565, 11.301655], [0.270929, 10.122971, 13.15676], [6.333717, 12.147565, 7.0], [4.276664, 10.122971, 8.855105], [4.33085, 12.147565, 10.07838], [6.279532, 10.122971, 10.07838], [6.333717, 12.147565, 11.301655], [4.276664, 10.122971, 13.15676], [10.339453, 12.147565, 7.0], [8.282399, 10.122971, 8.855105], [8.336585, 12.147565, 10.07838], [10.285267, 10.122971, 10.07838], [10.339453, 12.147565, 11.301655], [8.282399, 10.122971, 13.15676], [2.219611, 8.098377, 7.0], [0.162557, 6.073783, 8.855105], [0.216743, 8.098377, 10.07838], [2.165425, 6.073783, 10.07838], [2.219611, 8.098377, 11.301655], [0.162557, 6.073783, 13.15676], [6.225346, 8.098377, 7.0], [4.168293, 6.073783, 8.855105], [4.222478, 8.098377, 10.07838], [6.17116, 6.073783, 10.07838], [6.225346, 8.098377, 11.301655], [4.168293, 6.073783, 13.15676], [10.231081, 8.098377, 7.0], [8.174028, 6.073783, 8.855105], [8.228214, 8.098377, 10.07838], [10.176896, 6.073783, 10.07838], [10.231081, 8.098377, 11.301655], [8.174028, 6.073783, 13.15676], [2.111239, 4.049188, 7.0], [0.054186, 2.024594, 8.855105], [0.108371, 4.049188, 10.07838], [2.057053, 2.024594, 10.07838], [2.111239, 4.049188, 11.301655], [0.054186, 2.024594, 13.15676], [6.116974, 4.049188, 7.0], [4.059921, 2.024594, 8.855105], [4.114107, 4.049188, 10.07838], [6.062789, 2.024594, 10.07838], [6.116974, 4.049188, 11.301655], [4.059921, 2.024594, 13.15676], [10.12271, 4.049188, 7.0], [8.065656, 2.024594, 8.855105], [8.119842, 4.049188, 10.07838], [10.068524, 2.024594, 10.07838], [10.12271, 4.049188, 11.301655], [8.065656, 2.024594, 13.15676], [2.002868, 0.0, 7.0], [0.3793, 14.17216, 8.855105], [0.0, 0.0, 10.07838], [2.382168, 14.17216, 10.07838], [2.002868, 0.0, 11.301655], [0.3793, 14.17216, 13.15676], [6.008603, 0.0, 7.0], [4.385035, 14.17216, 8.855105], [4.005735, 0.0, 10.07838], [6.387903, 14.17216, 10.07838], [6.008603, 0.0, 11.301655], [4.385035, 14.17216, 13.15676], [10.014338, 0.0, 7.0], [8.390771, 14.17216, 8.855105], [8.011471, 0.0, 10.07838], [10.393638, 14.17216, 10.07838], [10.014338, 0.0, 11.301655], [8.390771, 14.17216, 13.15676], [8.610461, 10.967836, 20.596536], [9.404456, 13.421889, 18.712648], [6.842216, 12.931078, 16.82876], [9.584711, 6.55054, 20.596536], [10.378706, 9.004593, 18.712648], [7.816466, 8.513782, 16.82876], [10.558961, 2.133243, 20.596536], [11.352956, 4.587296, 18.712648], [8.790716, 4.096485, 16.82876], [4.279976, 12.440268, 20.596536], [5.073971, 14.894322, 18.712648], [2.511731, 14.403511, 16.82876], [5.254226, 8.022972, 20.596536], [6.048221, 10.477025, 18.712648], [3.485981, 9.986214, 16.82876], [6.228476, 3.605675, 20.596536], [7.022471, 6.059729, 18.712648], [4.460231, 5.568918, 16.82876], [7.636211, 15.385133, 20.596536], [7.996721, 1.642432, 18.712648], [5.43448, 1.151621, 16.82876], [0.923741, 9.495404, 20.596536], [1.717736, 11.949457, 18.712648], [11.172701, 11.458646, 16.82876], [1.89799, 5.078108, 20.596536], [2.691986, 7.532161, 18.712648], [12.146951, 7.04135, 16.82876], [2.87224, 0.660811, 20.596536], [3.666235, 3.114864, 18.712648], [1.103995, 2.624053, 16.82876], [11.966697, 13.9127, 20.596536], [0.31, 0.17, 18.712648], [10.198451, 15.875943, 16.82876]]}, "relaxed": {"symbols": ["I", "Bi", "O", "O", "Bi", "I", "I", "Bi", "O", "O", "Bi", "I", "I", "Bi", "O", "O", "Bi", "I", "I", "Bi", "O", "O", "Bi", "I", "I", "Bi", "O", "O", "Bi", "I", "I", "Bi", "O", "O", "Bi", "I", "I", "Bi", "O", "O", "Bi", "I", "I", "Bi", "O", "O", "Bi", "I", "I", "Bi", "O", "O", "Bi", "I", "I", "Bi", "O", "O", "Bi", "I", "I", "Bi", "O", "O", "Bi", "I", "I", "Bi", "O", "O", "Bi", "I", "I", "Pb", "I", "I", "Pb", "I", "I", "Pb", "I", "I", "Pb", "I", "I", "Pb", "I", "I", "Pb", "I", "I", "Pb", "I", "I", "Pb", "I", "I", "Pb", "I", "I", "Pb", "I", "I", "Pb", "I"], "cell": [[12.017206, 0.0, 0.0], [0.433486, 16.196754, 0.0], [0.0, 0.0, 27.698127]], "positions": [[2.335262, 12.151219, 7.04846], [0.273881, 10.127159, 8.879782], [12.350414, 12.148104, 10.08265], [2.280288, 10.127372, 10.086074], [2.330883, 12.149099, 11.287369], [0.308506, 10.090699, 13.125309], [6.342275, 12.1558, 7.046808], [4.284464, 10.127715, 8.878621], [4.338269, 12.153581, 10.079694], [6.292333, 10.130638, 10.086331], [6.340445, 12.149616, 11.292951], [4.318364, 10.134627, 13.089123], [10.347795, 12.150394, 7.04678], [8.289721, 10.129691, 8.879481], [8.34863, 12.152917, 10.081548], [10.292088, 10.123944, 10.094374], [10.342577, 12.150351, 11.296534], [8.310999, 10.148965, 13.131182], [2.224508, 8.100585, 7.04457], [12.178283, 6.072107, 8.875618], [0.216043, 8.096416, 10.071151], [2.165302, 6.072682, 10.077307], [2.222136, 8.099411, 11.27396], [12.177008, 6.038276, 13.099734], [6.232913, 8.104537, 7.0422], [4.171758, 6.074128, 8.874433], [4.232548, 8.103066, 10.066726], [6.176504, 6.076383, 10.086822], [6.231127, 8.099743, 11.279673], [4.158591, 6.098554, 13.088031], [10.236116, 8.099291, 7.042707], [8.177168, 6.073996, 8.876197], [8.237882, 8.102937, 10.07315], [10.174528, 6.072396, 10.090004], [10.233418, 8.100419, 11.283297], [8.167032, 6.09024, 13.138423], [2.108741, 4.045206, 7.045927], [0.050153, 2.021708, 8.883763], [12.116215, 4.043689, 10.072874], [2.05372, 2.020386, 10.089869], [2.111255, 4.049634, 11.278895], [0.019638, 2.002124, 13.108613], [6.115549, 4.050443, 7.044178], [4.060984, 2.022807, 8.883099], [4.116957, 4.05099, 10.073176], [6.062736, 2.027571, 10.097488], [6.120405, 4.049377, 11.284648], [4.024509, 2.048842, 13.122871], [10.118496, 4.045216, 7.043467], [8.06649, 2.021778, 8.883845], [8.114786, 4.049247, 10.077921], [10.06219, 2.021474, 10.094371], [10.122783, 4.050013, 11.288442], [8.043996, 2.026595, 13.149471], [2.002763, -0.001776, 7.050122], [12.397001, 14.175167, 8.887227], [-0.000546, -0.003618, 10.085011], [2.385449, 14.173161, 10.098055], [2.003782, 0.00149, 11.292203], [12.395053, 14.156206, 13.141949], [6.008247, 0.00311, 7.049315], [4.390291, 14.174616, 8.88629], [4.006097, 0.002017, 10.085427], [6.393686, 14.179217, 10.096776], [6.012553, 0.000848, 11.296855], [4.405707, 14.179746, 13.134223], [10.013478, -0.00245, 7.047798], [8.39604, 14.1759, 8.887988], [8.00839, 0.002081, 10.086018], [10.397456, 14.171651, 10.098378], [10.014778, 0.001365, 11.30205], [8.404458, 14.183515, 13.128312], [8.589258, 11.036257, 20.568432], [9.354173, 13.44818, 18.558741], [6.753518, 12.877133, 16.698974], [9.643715, 6.559584, 20.686283], [10.357607, 9.035168, 18.736658], [7.788762, 8.48114, 16.83987], [10.570164, 2.069233, 20.597684], [11.380668, 4.597901, 18.781053], [8.83857, 4.169321, 16.828565], [4.243362, 12.413705, 20.57061], [5.05314, 14.862037, 18.626686], [2.467592, 14.415983, 16.747059], [5.317473, 8.012012, 20.705133], [6.022766, 10.458123, 18.704548], [3.401652, 9.934377, 16.89223], [6.312253, 3.509999, 20.668012], [7.063648, 6.04277, 18.812432], [4.466273, 5.595064, 16.977208], [7.619665, 15.34604, 20.524123], [8.023107, 1.636284, 18.649335], [5.436798, 1.184634, 16.793277], [0.881801, 9.533741, 20.674248], [1.659654, 11.957883, 18.68618], [11.119852, 11.4732, 16.739577], [1.922033, 4.982415, 20.731513], [2.689772, 7.521388, 18.893898], [12.18064, 7.111714, 16.920424], [2.843899, 0.531819, 20.587705], [3.702991, 3.077692, 18.810334], [1.176137, 2.735069, 16.8498], [11.877597, 13.921715, 20.520976], [0.292601, 0.181839, 18.624571], [10.199794, 15.945981, 16.660403]]}}, "notes_on_the_results": {"warnings": ["One barrier is too near zero for this method to settle the type of alignment.", "In this cell PbI₂ ripples by 0.3 Å from crest to trough, in r²SCAN+rVV10. The spacing is between the faces' mean heights, and the binding is against the sheets held in that shape. The cell compresses that sheet, which probably enlarges the ripple."]}, "run_times": ["HSE06 bands of a free sheet in our DFT code, on 12×12 k-points, 2 runs (3 to 6 atoms): 47 to 80 s each on 16 vCPUs (AMD EPYC, Intel Xeon).", "HSE06 bands of a free sheet with spin–orbit coupling in our DFT code, on 12×12 k-points, 2 runs (3 to 6 atoms): 552 to 1,069 s each on 16 vCPUs (AMD EPYC, Intel Xeon).", "r²SCAN bands of a free sheet with spin–orbit coupling in our DFT code, on 24×24 k-points, 2 runs (3 to 6 atoms): 34 to 36 s each on 16 vCPUs (AMD EPYC, Intel Xeon).", "relaxation in r²SCAN+rVV10, in our DFT code (105 atoms): 123 s on 16 vCPUs (AMD EPYC).", "single point in r²SCAN+rVV10, in our DFT code, 3 runs (33 to 105 atoms): 31 to 259 s each on 16 vCPUs (AMD EPYC, Intel Xeon)."]}